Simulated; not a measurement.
{"formula": "LaNi2SnAs", "space_group": "P4/nmm", "property": "relaxed structure and formation energy", "method": {"name": "r²SCAN", "program": "dft", "known_error": "On compounds other than oxides and halides in our tests, it missed measured formation enthalpies by 0.06 eV per atom and volumes by 1.6% on average. Its competing phases and elements may have used any of our builds. Put on one zero, their energies agreed within 0.13 meV per atom in nine of ten, but about one magnetic run in fifty ended in another state."}, "notes": ["A learned potential took the relaxation's first steps, and DFT finished it. No distortion of lower symmetry was looked for, except any that an order of spins or orbitals brings, so the crystal may be unstable against one.", "The values with spin–orbit coupling rest on a further run, with no atom moved. All the others leave it out.", "The hull is built from a list of measured and predicted phases of these elements, in the same method. Most of those were relaxed by a learned potential and then loosely by DFT, which in a few left the potential's cell as it was.", "In our tests the cohesive energies of 22 transition metals missed by 0.4 eV per atom on average, and a compound carries its elements' errors in proportion.", "The states at the Fermi level are averaged over about 0.1 eV.", "A label such as Ni1 counts that element's sites, in the structure's order.", "Our list of phases has no other structure of this formula, so none was compared.", "r²SCAN puts grey tin, the reference for Sn, about 0.1 eV per atom too far below white tin, the metal (against the real difference in Mehl et al., arXiv:2010.07168). So a metal's formation energy can be about 0.1 eV too high for each Sn atom, as our fit to measured intermetallics also finds, with a wide scatter. That changes its energy above the hull only where elemental Sn is a competing phase."], "structure": {"origin_choice": 2, "cell": {"a": 4.41, "c": 9.713}, "sites": [["La", "2c", 0.25, 0.25, 0.2618], ["Ni", "2a", 0.75, 0.25, 0], ["Ni", "2c", 0.25, 0.25, 0.5976], ["Sn", "2c", 0.25, 0.25, 0.8681], ["As", "2b", 0.75, 0.25, 0.5]], "relaxed_in": "r²SCAN", "before_relaxation": {"source": "a calculated one from the Open Quantum Materials Database", "space_group": "P4/nmm", "origin_choice": 2, "cell": {"a": 4.43, "c": 9.737}, "sites": [["La", "2c", 0.25, 0.25, 0.2609], ["Ni", "2a", 0.75, 0.25, 0], ["Ni", "2c", 0.25, 0.25, 0.5995], ["Sn", "2c", 0.25, 0.25, 0.8675], ["As", "2b", 0.75, 0.25, 0.5]]}}, "values": {"formation_energy_eV_per_atom": -0.717, "energy_above_hull_meV_per_atom": 125, "cohesive_energy_eV_per_atom": 4.59, "band_gap_eV": 0.0, "states_at_fermi_level_per_eV_per_atom": 0.69, "unenhanced_sommerfeld_coefficient_mJ_per_K2_per_mol_of_atoms": 1.63, "density_g_per_cm3": 7.91, "volume_Å3_per_atom": 18.89, "magnetic_order": "none", "formation_energy_with_spin_orbit_eV_per_atom": -0.718, "band_gap_with_spin_orbit_eV": 0.0, "states_at_fermi_level_with_spin_orbit_per_eV_per_atom": 0.7, "dimensions_of_bonding": 3, "is_polar": false, "nearest_neighbours_Å": {"Ni–As": 2.4, "Ni–Sn": 2.55, "La–As": 3.2}, "neighbours": {"La": "4 As at 3.20 Å, 9 Ni (1 at 3.26, 4 at 3.37 and 4 at 3.40 Å) and 4 Sn at 3.36 Å [1 more Sn at 3.82 Å]", "Ni1": "4 Sn at 2.55 Å, 4 Ni at 3.12 Å and 4 La at 3.37 Å", "Ni2": "4 As at 2.40 Å, 1 Sn at 2.63 Å and 5 La (1 at 3.26 and 4 at 3.40 Å)", "Sn": "5 Ni (4 at 2.55 and 1 at 2.63 Å) and 4 La at 3.36 Å [1 more La at 3.82 Å]", "As": "4 Ni at 2.40 Å and 4 La at 3.20 Å [AsNi₄La₄ triangular dodecahedron]"}, "lowest_mixture_of_other_formulas": [{"formula": "Ni3Sn2", "space_group": "Pnma", "share_of_atoms": 0.5, "formation_energy_eV_per_atom": -0.215, "structure_is_from": "the Materials Project"}, {"formula": "LaAs", "space_group": "Fm-3m", "share_of_atoms": 0.4, "formation_energy_eV_per_atom": -1.838, "structure_is_from": "the Materials Project"}, {"formula": "Ni", "share_of_atoms": 0.1}], "energy_above_that_mixture_meV_per_atom": 125}, "notes_on_the_results": {"notes": ["Through its 4 As, La shares a face with 1 Ni, edges with 4 La and 4 Ni, and corners with 4 La (La–As–La 87°) and 4 Ni. Through its 4 As, Ni2 shares a face with 1 La, edges with 4 La and 4 Ni, and corners with 4 La and 4 Ni (Ni–As–Ni 133°). That count leaves out Sn.", "The formation energy is relative to double hcp La, ferromagnetic fcc Ni, grey Sn and black As (not its usual form).", "No lower state came from starting with parallel or opposed spins. The first, coarse run had moments, which died in the relaxation."]}, "run_times": {"relaxation_and_ground_state": ["The learned potential PET-OMat, first guess at the structure, which DFT may not use (10 atoms): 11 s on 4 vCPUs (AMD EPYC).", "r²SCAN single point, 10 runs (10 atoms): from 7 s (196 k-points, light settings) to 32 s (192 k-points, spin-polarised, light settings) on 4 vCPUs (AMD EPYC), summing to 2.5 min.", "r²SCAN single point, 3 runs (20 atoms, spin-polarised, light settings): from 11 s (98 k-points) to 24 s (128 k-points) on 16 vCPUs (AMD EPYC), summing to 49 s.", "r²SCAN relaxation, 3 runs (10 atoms): from 9 s (486 k-points, 4 steps) to 16 s (196 k-points, spin-polarised, 5 steps) on 16 vCPUs (AMD EPYC), summing to 38 s.", "r²SCAN single point with band energies (10 atoms, 256 k-points, bands at 126 k-points): 10 s on 16 vCPUs (AMD EPYC).", "r²SCAN single point with density of states (10 atoms, 147 k-points, 1,176-point k-mesh for the density of states): 16 s on 4 vCPUs (AMD EPYC).", "r²SCAN+SOC single point with density of states (10 atoms, 147 k-points, 1,176-point k-mesh for the density of states): 26 s on 16 vCPUs (AMD EPYC).", "Together these used 45 vCPU-minutes."]}}